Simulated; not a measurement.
{"formula": "Am4Zr3TiO14", "space_group": "R-3m", "property": "relaxed structure and formation energy", "method": {"name": "r²SCAN", "program": "dft", "known_error": "On compounds of Pa to Cm in our tests, with or without rVV10, it missed over 50 measured formation enthalpies by 0.07 to 0.08 eV per atom and 147 volumes by 2.2% on average."}, "notes": ["DFT took every step of the relaxation. No distortion of lower symmetry was looked for, except any that an order of spins or orbitals brings, so the crystal may be unstable against one.", "The values with spin–orbit coupling rest on a further run, with no atom moved and the spins started along c. All the others leave it out. With Pa to Cm we haven't tested the coupling's effect on the formation energy against measurement, and it can differ much between functionals and between programs.", "The hull is built from a list of measured and predicted phases of these elements, in the same method. Most of those were relaxed by a learned potential and then loosely by DFT, which in a few left the potential's cell as it was.", "In our tests the cohesive energies of 22 transition metals missed by 0.4 eV per atom on average, and a compound carries its elements' errors in proportion.", "In our tests the cohesive energies of Th to Cm missed by up to 1 eV per atom.", "The density takes Am's mass number as 243.", "A label such as Am1 counts that element's sites, in the structure's order.", "Our list of phases has no other structure of this formula, so none was compared.", "Nearly all the compounds of Am from which the hull is built are copies of like elements' compounds, so a missing competing phase is likelier than usual.", "A partly filled 5f shell has several states in r²SCAN, and a calculation can end in one that is up to 0.1 eV per atom above the lowest, with another gap and another ranking of the magnetic orders. In our tests against measurement, r²SCAN bound trivalent americium too weakly, by about 0.8 eV for each Am atom, and tetravalent by 0.4. So it can make americium divalent where it really isn't.", "The moments on americium are the spins alone, without the orbital moment. In trivalent americium, the usual kind, the orbital moment cancels the spin, so americium may really have no moment.", "Americium has no stable isotope, so this crystal is radioactive.", "r²SCAN can choose the wrong magnetic order, or give one to a crystal that really has none."], "structure": {"cell": {"a": 7.466, "c": 18.317}, "sites": [["Am", "3a", 0, 0, 0], ["Am", "9d", 0.5, 0, 0.5], ["Zr", "9e", 0.5, 0, 0], ["Ti", "3b", 0, 0, 0.5], ["O", "6c", 0, 0, 0.1255], ["O", "18h", 0.1316, 0.8684, 0.4448], ["O", "18h", 0.141, 0.859, 0.6982]], "relaxed_in": "r²SCAN", "before_relaxation": {"source": "a guess, made by putting other elements into another crystal's structure, with its cell estimated from like compounds, by learned potentials and a fit to DFT's volumes", "space_group": "R-3m", "cell": {"a": 7.475, "c": 18.301}, "sites": [["Am", "3a", 0, 0, 0], ["Am", "9d", 0.5, 0, 0.5], ["Zr", "9e", 0.5, 0, 0], ["Ti", "3b", 0, 0, 0.5], ["O", "6c", 0, 0, 0.126], ["O", "18h", 0.1314, 0.8686, 0.445], ["O", "18h", 0.1409, 0.8591, 0.6979]]}}, "values": {"formation_energy_eV_per_atom": -3.498, "energy_above_hull_meV_per_atom": 5, "cohesive_energy_eV_per_atom": 6.71, "band_gap_eV": 0.5, "gap_is_direct": true, "least_direct_gap_eV": 0.5, "density_g_per_cm3": 8.55, "volume_Å3_per_atom": 13.4, "magnetic_order": "ferromagnetic", "kind_of_order_is_decided_in_this_method": true, "net_moment_μB_per_formula_unit": 24.0, "formation_energy_with_spin_orbit_eV_per_atom": -3.518, "band_gap_with_spin_orbit_eV": 0.44, "dimensions_of_bonding": 3, "is_polar": false, "nearest_neighbours_Å": {"Ti–O": 1.98, "Zr–O": 2.09, "Am–O": 2.28}, "neighbours": {"Am1 and Am2": "8 O at 2.28 to 2.62 Å", "Zr": "6 O at 2.09 Å [ZrO₆ octahedron, angles 82 to 98°]", "Ti": "6 O at 1.98 Å [TiO₆ octahedron, angles 84 to 96°]", "O1": "4 Am (3 at 2.28 and 1 at 2.30 Å)", "O2": "1 Ti at 1.98 Å, 1 Zr at 2.09 Å (Ti–O–Zr 133°) and 2 Am at 2.62 Å", "O3": "2 Zr at 2.09 Å (126° apart) and 2 Am at 2.50 and 2.55 Å"}, "shortest_distances_of_other_pairs_Å": {"Am–Am": 3.73, "Am–Zr": 3.73, "Am–Ti": 3.73, "Zr–Zr": 3.73, "Zr–Ti": 3.74}, "lowest_mixture_of_other_formulas": [{"formula": "Am2Zr2O7", "space_group": "Fd-3m", "share_of_atoms": 0.5, "formation_energy_eV_per_atom": -3.545, "structure_is_by_analogy": true}, {"formula": "Am2TiO5", "space_group": "Pnma", "share_of_atoms": 0.364, "formation_energy_eV_per_atom": -3.355, "structure_is_by_analogy": true}, {"formula": "ZrO2", "space_group": "P2_1/c", "share_of_atoms": 0.136, "formation_energy_eV_per_atom": -3.742, "structure_is_from": "the Materials Project"}], "energy_above_that_mixture_meV_per_atom": 5}, "notes_on_the_results": {"notes": ["Through its 8 O, Am1 shares edges with 6 Am and 6 Zr. Through its 8 O, Am2 shares edges with 6 Am, 4 Zr and 2 Ti. Through its 6 O, Zr shares edges with 6 Am, and corners with 4 Zr (Zr–O–Zr 126°) and 2 Ti. Through its 6 O, Ti shares edges with 6 Am, and corners with 6 Zr.", "The formation energy is relative to distorted double hcp Am (antiferromagnetic in r²SCAN, unlike the real metal), ω-Zr (lower in r²SCAN than its usual form), ω-Ti (lower in r²SCAN than its usual form) and O₂ molecules.", "The relaxed crystal is itself among the listed phases, one built by analogy with a form of Nd₄Zr₃TiO₁₄.", "The band gap is direct, at Γ. Both edges of the gap belong to the majority spin. r²SCAN puts the filled 5f levels of americium too high and the empty ones too low, so the real gap may be much wider than r²SCAN's, as it was by 1.5 to 2 eV in our tests of three dioxides.", "Spin–orbit coupling changes the gap by at most a third, and on average narrows the direct gaps by under a third of the least one, so the bands are taken not to be inverted by it."]}, "run_times": {"relaxation_and_ground_state": ["r²SCAN single point, 3 runs (22 atoms, spin-polarised): from 41 s (3×3×3 k-mesh) to 46 s (4×4×4 k-mesh, light settings) on 4 vCPUs (Intel Xeon), summing to 2.2 min.", "r²SCAN single point, 8 runs (spin-polarised): from 22 s (22 atoms, 4×4×4 k-mesh, light settings) to 59 s (44 atoms, 32 k-points, light settings) on 16 vCPUs (Intel Xeon), summing to 5.5 min.", "r²SCAN relaxation (22 atoms, 4×4×4 k-mesh, spin-polarised, 6 steps): 66 s on 16 vCPUs (Intel Xeon).", "r²SCAN single point with band energies, 3 runs (22 atoms, spin-polarised): from 14 s (50 k-points, bands at 8 k-points) to 51 s (128 k-points, bands at 3 k-points) on 16 vCPUs (Intel Xeon), summing to 1.8 min.", "r²SCAN+SOC single point with band energies, 2 runs (22 atoms, 50 k-points): 3.0 min (bands at 8 k-points) and 6.5 min (with a search for the band edges over many further k-points) on 16 vCPUs (Intel Xeon).", "Together these used 4.9 vCPU-hours."]}}